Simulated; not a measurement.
{"formula": "Ba5Ru2O9Cl2", "space_group": "P6_3/mmc", "property": "electric field gradients and quadrupole couplings", "method": {"name": "r²SCAN", "program": "dft", "known_error": "In our tests on 74 crystals, none a known magnet or with a U, 83 quadrupole couplings lay typically 10% from the measured ones, but small ones can be far off, and in four salts with nearly degenerate d orbitals Fe's Mössbauer splittings were mostly 1.6 to 3 times too large."}, "notes": ["The gradients are for atoms at rest. Vzz is the tensor's principal value of largest size. A coupling is the size of eQVzz/h, for the isotope's tabulated quadrupole moment Q (Stone, IAEA, INDC(NDS)-0833, 2021). A site's number counts its element's sites in the structure's order.", "The gradients are those of the magnetic state, whose order, uneven filling of the orbitals or slight distortion can give a site a gradient or an asymmetry that the structure's symmetry forbids. Where it makes a site's atoms differ, the largest is given. An NQR line leaves out the hyperfine field of that order, which would split it.", "The remaining notes are on the crystal's structure and ground state.", "A non-collinear magnetic order, of which none was calculated, may be lower.", "r²SCAN can choose the wrong magnetic order, or give one to a crystal that really has none."], "caution": "The crystal's structure or ground state is in some doubt; see the notes after the results.", "structure": {"cell": {"a": 5.833, "c": 25.083}, "sites": [["Ba", "2c", "1/3", "2/3", 0.25], ["Ba", "4f", "1/3", "2/3", 0.0828], ["Ba", "4f", "1/3", "2/3", 0.6709], ["Ru", "4e", 0, 0, 0.1941], ["O", "6h", 0.8491, 0.6982, 0.25], ["O", "12k", 0.1599, 0.3198, 0.1562], ["Cl", "4f", "1/3", "2/3", 0.5458]], "relaxed_in": "r²SCAN", "starting_structure": "a measured one from the Crystallography Open Database"}, "values": {"sites": {"Ba1": {"Vzz_1e21_V_per_m2": -0.47, "asymmetry": 0.38, "isotope": "137Ba", "quadrupole_coupling_size_MHz": 2.66, "highest_NQR_line_MHz": 1.36}, "Ba2": {"Vzz_1e21_V_per_m2": -14.9, "asymmetry": 0.0, "isotope": "137Ba", "quadrupole_coupling_size_MHz": 85.1, "highest_NQR_line_MHz": 42.6}, "Ba3": {"Vzz_1e21_V_per_m2": 1.28, "asymmetry": 0.03, "isotope": "137Ba", "quadrupole_coupling_size_MHz": 7.33, "highest_NQR_line_MHz": 3.67}, "Ru": {"Vzz_1e21_V_per_m2": -1.03, "asymmetry": 0.12, "isotope": "101Ru", "quadrupole_coupling_size_MHz": 11.5, "highest_NQR_line_MHz": 3.43}, "O1": {"Vzz_1e21_V_per_m2": -5.82, "asymmetry": 0.09, "isotope": "17O", "quadrupole_coupling_size_MHz": 3.6, "highest_NQR_line_MHz": 1.08}, "O2": {"Vzz_1e21_V_per_m2": 6.1, "asymmetry": 0.28, "isotope": "17O", "quadrupole_coupling_size_MHz": 3.77, "highest_NQR_line_MHz": 1.11}, "Cl": {"Vzz_1e21_V_per_m2": -0.4, "asymmetry": 0.02, "Vzz_axis": "along c (towards a neighbouring Ba)", "isotope": "35Cl", "quadrupole_coupling_size_MHz": 0.786, "highest_NQR_line_MHz": 0.393}}}, "ground_state": {"method": "r²SCAN", "program": "dft", "energy_above_hull_meV_per_atom": 0, "magnetic_order": "antiferromagnetic"}, "notes_on_the_results": {"notes": ["By Löwdin's projections, Cl's p orbital along the axis of Vzz holds 1.82 electrons, and the two across it 1.86 each on average. These counts move charge from anions to cations, so they compare only between sites with like neighbours, and to about 0.03 electron. In our tests an imbalance of under 0.2 electron followed the gradient poorly.", "The remaining notes are on the crystal's structure and ground state.", "Without a U, the gap in r²SCAN of a compound with moments on an open d shell can be several times too narrow.", "The ground state leaves out spin–orbit coupling, which is strong on Ru, and can change or remove the moments, and with them the order and any gap."]}, "run_times": {"this_property": ["r²SCAN single point with electric field gradients (72 atoms, 30 k-points, spin-polarised): 3.6 min on 16 vCPUs (AMD EPYC).", "r²SCAN single point (72 atoms, 30 k-points, spin-polarised): 4.9 min on 16 vCPUs (AMD EPYC).", "Together these used 2.3 vCPU-hours."]}}